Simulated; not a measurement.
{"formula": "Mn2CuSnGe", "space_group": "Pmma", "property": "orbital make-up of the electronic states", "method": {"name": "r²SCAN, with Löwdin's projections of the states", "program": "our DFT code", "known_error": "In our tests on 61 crystals, our DFT code and VASP agreed within 0.05 eV on a centre and 1 point on a share nine times in ten, but another choice of orbitals often changes a share by 10 to 60% of itself, and typically moves a centre by 0.1 eV, or by 0.3 for an early metal's d and 0.7 for a metal's p."}, "notes": ["Our DFT code projects the states on free atoms' orbitals, made orthogonal by Löwdin's method, and our own script averages over energy, so counts and shares are approximate.", "A shell's centre is the mean energy of the middle 80% of its filled states, over all its element's atoms, and its marks are the means around their 10% and 90% points. Its count includes its share of the bonds, so a formally empty shell has one too.", "Energies are from the Fermi level, and states are counted down to −12 eV, or −17 for Sn 5s, Sn 5p, Ge 4s and Ge 4p. A shell may have gaps between its marks, so its centre is a mean and needn't be a level. Weight in a distant band can pull a mark far out, and the centre too.", "Densities of states are of both spins, and are converged to about 5%, except beside narrow peaks and in dips. Those at the Fermi level are averaged over about 0.1 eV, so beside a steep edge they take in its tail.", "The rest of the states lies in shells that aren't named, such as most elements' outer s, or in no orbital, as between the atoms. Most metals' empty p shells aren't projected on, so their neighbours' counts and shares take in part of that weight.", "These states are calculated without spin–orbit coupling, which would split Sn 5p.", "The remaining notes are on the crystal's structure and ground state.", "r²SCAN puts grey tin, the reference for Sn, about 0.1 eV per atom too far below white tin, the metal (against the real difference in Mehl et al., arXiv:2010.07168). So a metal's formation energy can be about 0.1 eV too high for each Sn atom, as our fit to measured intermetallics also finds, with a wide scatter. That changes its energy above the hull only where elemental Sn is a competing phase.", "r²SCAN can give a metal moments that are too large, or that the real one lacks, and can choose the wrong order.", "r²SCAN's large moments on Mn made several metals' volumes over 5% too large in our tests."], "structure": {"cell": {"a": 5.159, "b": 4.367, "c": 7.129}, "sites": [["Mn", "2a", 0, 0, 0], ["Mn", "2e", 0.25, 0, 0.3662], ["Cu", "2d", 0, 0.5, 0.5], ["Sn", "2f", 0.25, 0.5, 0.1374], ["Ge", "2e", 0.25, 0, 0.7013]], "relaxed_in": "r²SCAN", "starting_structure": "a calculated one, made by putting other elements into a structure from the Materials Project or the Crystallography Open Database and relaxing it with the learned potential PET-OMat"}, "values": {"filled_shells": {"Mn 3d": {"electrons_per_atom": 5.8, "centre_eV": -2.7, "lower_mark_eV": -4.6, "upper_mark_eV": -0.8}, "Cu 3d": {"electrons_per_atom": 9.7, "centre_eV": -3.1, "lower_mark_eV": -4.2, "upper_mark_eV": -2.1}, "Sn 5s": {"electrons_per_atom": 1.5, "centre_eV": -8.01, "lower_mark_eV": -10.1, "upper_mark_eV": -3.4}, "Sn 5p": {"electrons_per_atom": 3.0, "centre_eV": -3.54, "lower_mark_eV": -7.0, "upper_mark_eV": -1.0}, "Ge 4s": {"electrons_per_atom": 1.6, "centre_eV": -9.01, "lower_mark_eV": -10.6, "upper_mark_eV": -4.1}, "Ge 4p": {"electrons_per_atom": 3.2, "centre_eV": -3.44, "lower_mark_eV": -6.3, "upper_mark_eV": -0.9}}, "states_at_the_fermi_level_per_eV_per_atom": 0.4, "mean_states_per_eV_per_atom_in_ranges_from_the_fermi_level": {"−1.5 to 0 eV": 0.54, "−0.3 to 0 eV": 0.42, "0 to 0.3 eV": 0.44, "0 to 1.5 eV": 0.52}, "shares_at_the_fermi_level_percent": {"Mn 3d": 62, "Ge 4p": 14, "Sn 5p": 10, "Cu 3d": 4, "Sn 5s": 2, "Ge 4s": 1, "the rest": 8}, "states_at_the_fermi_level_per_eV_per_atom_of_its_element": {"Mn 3d": 0.62, "Cu 3d": 0.073, "Sn 5s": 0.03, "Sn 5p": 0.2, "Ge 4s": 0.022, "Ge 4p": 0.28}}, "ground_state": {"method": "r²SCAN", "program": "our DFT code", "energy_above_hull_meV_per_atom": 75, "magnetic_order": "antiferromagnetic"}, "notes_on_the_results": {"notes": ["Within 1.5 eV of the Fermi level the density of states, per eV and atom and averaged over about 0.1 eV, is highest (0.86) at the lower end of that range. Within 1.5 eV of the Fermi level it is lowest (0.40) at the Fermi level."]}, "run_times": {"this_property": ["Our DFT code, r²SCAN single point with density of states (20 atoms, 168 k-points, 975-point k-mesh for the density of states, spin-polarised): 2.5 min on 16 vCPUs (AMD EPYC)."]}}